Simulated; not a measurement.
{"formula": "BaMnF6", "space_group": "R-3m", "property": "orbital make-up of the electronic states", "method": {"name": "r²SCAN+U (U = 1.7 eV on Mn), with Löwdin's projections of the states", "program": "our DFT code", "known_error": "In our tests on eleven compounds of Cr to Ni, VASP's U, which acts on other orbitals than our DFT code's, gave the d states 1 to 9 points more of the valence edge, in one made the lowest empty state another band's, and moved the d states' centre up by up to 0.4 eV and the anion's p down by up to 0.6 in the five where those were compared, while another choice of orbitals often changes a share by 10 to 60% of itself."}, "notes": ["Our DFT code projects the states on free atoms' orbitals, made orthogonal by Löwdin's method, and our own script averages over energy, so counts and shares are approximate.", "A shell's centre is the mean energy of the middle 80% of its filled states, over all its element's atoms, and its marks are the means around their 10% and 90% points. Its count includes its share of the bonds, so a formally empty shell has one too.", "What a shell has below the lowest energy that is counted, as in the 2s bands of N, O and F, is left out, so its count can be short.", "Energies are from the valence-band top, and states are counted down to −12 eV, or −17 for Ba 5p. A shell may have gaps between its marks, so its centre is a mean and needn't be a level. Weight in a distant band can pull a mark far out, and the centre too.", "The U lowers the filled states of the shell that it acts on and raises the empty ones, so these figures depend on its size.", "The shares of the highest filled and the lowest empty state are means over any states that are degenerate with them. Those within 0.3 eV can differ, since a flatter band nearby can outweigh that state.", "The rest of the states lies in shells that aren't named, such as most elements' outer s, or in no orbital, as between the atoms. Most metals' empty p shells aren't projected on, so their neighbours' counts and shares take in part of that weight.", "The empty d shell of Ba is projected on for the shares, and not for the counts.", "The d shell of Ba is wide enough to take in part of the neighbours' states, so its weight in the filled states can be too high.", "These states are calculated without spin–orbit coupling, which would split Ba 5p.", "The remaining notes are on the crystal's structure and ground state.", "In our tests on five chlorides and bromides, the gap in r²SCAN with a U was up to 1.5 eV too narrow. We have tested no fluoride, whose gap may be several eV too narrow.", "r²SCAN+U can choose the wrong magnetic order, or give one to a crystal that really has none."], "caution": "The crystal's structure or ground state is in some doubt; see the notes after the results.", "structure": {"cell": {"a": 7.348, "c": 7.07}, "sites": [["Ba", "3a", 0, 0, 0], ["Mn", "3b", 0, 0, 0.5], ["F", "18h", 0.114, 0.886, 0.6533]], "relaxed_in": "r²SCAN+U (U = 1.7 eV on Mn)", "starting_structure": "a calculated one, made by putting other elements into a structure from the Materials Project or the Crystallography Open Database and relaxing it with the learned potential PET-OMat"}, "values": {"filled_shells": {"Ba 5p": {"electrons_per_atom": 6.0, "centre_eV": -8.62, "lower_mark_eV": -8.7, "upper_mark_eV": -7.4}, "Mn 3d": {"electrons_per_atom": 4.6, "centre_eV": -3.38, "lower_mark_eV": -4.7, "upper_mark_eV": -0.3}, "F 2p": {"electrons_per_atom": 5.6, "centre_eV": -1.9, "lower_mark_eV": -3.9, "upper_mark_eV": -0.6}}, "shares_within_0.3_eV_of_the_valence_band_top_percent": {"F 2p": 76, "Mn 3d": 23, "the rest": 1}, "shares_within_0.3_eV_of_the_conduction_band_bottom_percent": {"Mn 3d": 59, "F 2p": 35, "Ba 5d": 1, "the rest": 4}, "shares_of_the_highest_filled_state_percent": {"F 2p": 72, "Mn 3d": 27, "the rest": 1}, "shares_of_the_lowest_empty_state_percent": {"Mn 3d": 59, "F 2p": 32, "Ba 5d": 4, "the rest": 5}, "other_spins_edge_below_the_valence_band_top_eV": 0.08, "other_spins_edge_above_the_conduction_band_bottom_eV": 0.69, "top_and_bottom_have_opposite_spins": false}, "ground_state": {"method": "r²SCAN+U", "program": "our DFT code", "energy_above_hull_meV_per_atom": 0, "magnetic_order": "ferromagnetic", "kind_of_order_is_decided_in_this_method": false}, "notes_on_the_results": {"notes": ["The highest energy at which Ba 5p holds most of the states is −8.54 eV, and the next band begins 3.65 eV above that.", "The remaining notes are on the crystal's structure and ground state.", "Learned potentials relaxed some other structures of this formula and put them higher, and DFT didn't calculate them, so one may still be lower.", "The magnetic order is undecided, since the lowest states are too close to rank with confidence.", "The gap depends on the order: in r²SCAN+U and on the same k-points, another state, with opposed spins and no net moment, has a gap that is 0.19 eV wider."]}, "run_times": {"this_property": ["Our DFT code, r²SCAN+U single point with density of states, 2 runs (8 atoms, 6×6×6 k-mesh, 12×12×12 k-mesh for the density of states, spin-polarised): 14 s each on 16 vCPUs (AMD EPYC).", "Of these, the runs added for the analysis of the shells (methods run: r²SCAN+U) used 3.7 vCPU-minutes.", "Of these, the runs added for the analysis of the band edges (methods run: r²SCAN+U) used 3.7 vCPU-minutes.", "A calculation may also rest on runs that weren't added for it."]}}